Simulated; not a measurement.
{"material": "amorphous SiO₂/largely crystalline HfO₂ with an oxide layer of 75% Sn and 25% Tm", "family": "dipole layers between amorphous silica and largely crystalline hafnia", "design": {"dopant": "Sn", "codopant": "Tm", "share": 25}, "added_cations_1e14_per_cm2": {"Sn": 5.44, "Tm": 1.81}, "method": "Learned potentials made this structure. NEP89 quenched the two films, and PET-MAD relaxed them, and then, with every mass set to 25 u, melted the middle of the stack at 5000 K, held it at 3200 K for 4.5 ps, cooled it to 1400 K in 9 ps and then to 100 K, and relaxed it. r²SCAN in our DFT code at 500 eV (PAW, Γ point, dipole correction) then relaxed it for up to 12 steps, towards 0.12 eV/Å. Atoms tagged 0 stayed where the potentials put them, and those tagged 2 moved as one body. The undoped stacks' and crystalline oxides' values were calculated beforehand in our DFT code, with the same PAW files. A threshold shift is the vacuum step of a blank, which is the same stack with a layer of HfO₂, less this stack's. The learned potential is poor for open 4f shells, so it melted Lu in place of Tm, and only the DFT relaxation tells the two apart. There Tm is trivalent, with its 4f electrons held in the core, so their levels are left out of the gap.", "check_against_measurements": "This method missed its check: for six elements, differences between mean shifts were 0.32 V off, where 0.25 was allowed and predicting no change gives 0.44. That supports a large change's direction, and not its size. The other quantities are unchecked. No measured shift was compared for Sn. No measured shift was compared for Tm.", "limits": "There is no silicon channel, gate metal or fixed charge, and the layer was put at the interface by hand. The potentials have no explicit long-range electrostatics. PET-MAD's energies favour large dipoles more than r²SCAN's do, so it probably exaggerates differences between layers. The slab's free faces can set its gap. The melt's height is fixed by an assumed volume for each oxide, which the added thickness mostly repeats.", "note": "This is one small glass. Its step scatters from glass to glass by 0.6 to 1.2 V, depending on the layer, so only the mean of many is a prediction. A state's shares are as our DFT code divides it among the atoms, and another division would give other shares.", "caution": "Some of these results are doubtful; see the notes after them.", "zero_of_the_shifts": "The blank only adds HfO₂ to HfO₂, which should shift nothing, yet its vacuum step lies 0.26 ± 0.05 V from that of the stack with no layer, for an unknown cause. So the zero of these shifts is unsure by about that much, and those from the blank were mostly more negative than the measured ones. This layer's mean shift is negative from the blank and positive from the stack with no layer, so the calculation doesn't show which way it moves a threshold.", "threshold_shift_of_all_cells_V": {"mean": -0.07, "standard_error": 0.075, "cells": 117, "mean_from_the_stack_with_no_layer": 0.19}, "r2SCAN": {"vacuum_step_hafnia_less_silica_eV": -0.87, "slab_gap_eV": 2.163, "highest_filled_state_shares": {"O": 0.95, "Si": 0.02, "Hf": 0.02, "Sn": 0.0, "Tm": 0.01}, "lowest_empty_state_shares": {"O": 0.58, "Si": 0.05, "Hf": 0.01, "Sn": 0.36, "Tm": 0.0}, "threshold_shift_V": 0.136, "largest_force_left_eV_per_angstrom": 0.254, "dopants": {"Sn": {"effective_coordination_number": 4.65, "oxygen_bond_angstrom": 1.997, "share_of_its_oxygens_on_Si": 0.5, "share_of_its_oxygens_on_Hf": 0.46}, "Tm": {"effective_coordination_number": 5.26, "oxygen_bond_angstrom": 2.184, "share_of_its_oxygens_on_Si": 0.33, "share_of_its_oxygens_on_Hf": 0.67}}, "Si_O_Si_bridges": 38, "oxygens_on_one_Si": 21, "O_O_bonds": 0}, "structure_from_the_learned_potentials": {"cell_angstrom": [10.5, 10.5, 29.0], "elements": "O O Si O O O O O O O Si O O O Si Si O O Si Si O O Si Si O O Si O Si Si O Si Si Si Si Si O Si Si O Si O Si O O O O O Si O O O O O O Si O O O O O O O Si O O Si O O O O O O Hf Hf Hf O O O Hf O O O O O Hf O O O Hf Hf Hf O O O Hf O O O O O Hf O O O O O O O Hf O O O O Hf O Hf O O Hf Hf O O O Hf O O O O O Hf O Hf Hf Hf Hf O Hf O O O Hf O Hf O Sn Sn Sn O O O O O O O O O Sn Tm O Sn Sn Tm O O O O", "tags": "10100010110100101111011010000011100011111111101011110000100000100001011122112221211122111112122221211212212122121111121221112222222111121112222111111111111111111111111", "positions_angstrom": [[8.793, 9.218, 9.818], [10.096, 2.97, 5.943], [8.883, 0.195, 10.571], [10.276, 7.886, 8.066], [8.275, 9.634, 7.422], [0.673, 5.413, 7.184], [8.202, 4.123, 10.38], [6.567, 9.819, 5.278], [1.094, 6.305, 9.65], [2.899, 9.548, 11.436], [7.968, 6.648, 6.292], [0.357, 4.453, 15.582], [10.433, 0.871, 7.487], [6.603, 4.826, 8.284], [4.32, 9.247, 10.705], [10.237, 1.318, 5.932], [3.137, 9.458, 14.359], [9.319, 1.629, 9.935], [6.042, 1.254, 11.021], [1.481, 4.912, 10.44], [8.426, 7.992, 5.436], [7.917, 7.245, 12.305], [9.352, 5.347, 15.474], [3.906, 7.888, 7.842], [1.852, 5.241, 11.952], [9.047, 0.356, 5.308], [1.273, 0.52, 8.318], [5.052, 3.951, 6.462], [8.095, 9.594, 5.81], [8.754, 8.41, 8.374], [5.845, 5.244, 10.803], [6.633, 6.094, 16.449], [3.136, 2.666, 9.615], [2.573, 0.771, 5.778], [4.541, 2.48, 6.913], [5.128, 10.182, 5.943], [3.128, 1.524, 13.87], [2.596, 0.337, 14.92], [7.764, 10.281, 14.792], [5.445, 1.565, 12.488], [6.664, 4.214, 9.854], [2.463, 8.813, 18.989], [3.997, 2.263, 12.732], [2.689, 4.232, 9.585], [3.05, 0.529, 16.488], [2.347, 10.496, 7.214], [7.456, 0.486, 11.221], [4.578, 6.407, 7.693], [9.466, 3.256, 9.873], [0.266, 3.841, 10.598], [0.403, 7.772, 12.441], [6.213, 2.645, 10.164], [7.896, 7.128, 7.861], [5.435, 1.147, 6.625], [3.135, 2.264, 6.117], [9.962, 4.317, 6.905], [5.068, 0.148, 10.307], [4.354, 2.448, 8.519], [2.32, 7.533, 7.603], [6.473, 6.124, 5.934], [8.878, 5.3, 6.182], [1.109, 0.936, 5.097], [4.048, 8.439, 9.333], [0.96, 6.769, 8.078], [9.624, 3.639, 8.352], [4.681, 8.892, 6.828], [5.628, 5.337, 7.085], [1.869, 1.808, 9.081], [3.78, 10.468, 5.019], [5.836, 4.763, 15.944], [3.371, 2.297, 11.19], [0.956, 9.865, 9.404], [5.825, 5.66, 21.971], [7.08, 2.158, 23.552], [8.475, 3.77, 18.243], [5.987, 2.16, 19.778], [8.548, 5.662, 22.157], [5.826, 2.158, 21.97], [5.788, 0.409, 23.927], [3.512, 4.03, 18.515], [5.786, 7.414, 23.926], [4.641, 3.949, 20.338], [4.74, 7.452, 20.242], [2.343, 5.663, 14.479], [0.533, 3.91, 23.918], [9.664, 7.41, 22.445], [8.53, 4.228, 16.322], [8.223, 1.181, 14.028], [9.908, 5.659, 18.289], [1.57, 5.993, 16.406], [8.722, 7.459, 18.728], [7.082, 9.156, 23.552], [3.063, 4.388, 16.56], [3.3, 2.161, 22.166], [5.828, 9.155, 21.969], [9.662, 3.91, 22.444], [0.534, 0.409, 23.919], [9.967, 9.066, 18.315], [8.55, 9.159, 22.158], [7.175, 3.994, 19.904], [5.207, 8.333, 11.679], [4.412, 7.413, 22.456], [7.314, 5.911, 17.983], [8.229, 7.408, 23.975], [2.974, 3.91, 23.978], [7.4, 7.279, 20.254], [5.786, 3.912, 23.927], [1.775, 0.706, 19.41], [8.227, 3.91, 23.971], [1.825, 9.159, 23.552], [9.863, 3.939, 20.309], [0.532, 7.41, 23.919], [7.425, 8.906, 18.376], [2.985, 7.404, 16.371], [6.103, 5.694, 19.913], [4.607, 0.378, 20.287], [0.467, 2.154, 19.853], [0.576, 5.654, 21.962], [10.069, 10.483, 11.737], [1.826, 5.658, 23.551], [7.081, 5.66, 23.552], [9.525, 5.427, 13.738], [7.18, 2.257, 18.132], [7.909, 6.45, 15.428], [9.663, 0.411, 22.446], [3.298, 9.162, 22.166], [2.973, 0.411, 23.981], [3.298, 5.662, 22.165], [0.572, 2.158, 21.964], [8.229, 0.409, 23.974], [4.414, 0.411, 22.458], [9.913, 0.386, 20.351], [10.102, 0.986, 13.604], [3.855, 7.481, 18.173], [6.104, 9.192, 19.858], [4.414, 3.912, 22.455], [4.731, 5.623, 18.421], [3.478, 0.28, 18.418], [9.085, 9.386, 14.191], [0.575, 9.155, 21.964], [8.546, 2.159, 22.158], [1.827, 2.16, 23.55], [2.972, 7.41, 23.98], [0.651, 5.495, 19.819], [10.293, 6.828, 15.67], [0.907, 4.542, 13.548], [4.195, 4.895, 14.854], [6.099, 6.654, 12.136], [5.589, 7.329, 16.601], [0.303, 2.732, 13.172], [9.822, 2.241, 18.261], [1.816, 3.699, 19.548], [4.349, 2.193, 18.414], [7.106, 0.455, 19.977], [6.397, 9.56, 14.416], [8.014, 0.065, 16.318], [4.829, 9.291, 18.206], [9.305, 7.508, 13.683], [4.78, 8.389, 14.865], [5.06, 6.487, 13.814], [0.734, 9.344, 19.812], [1.038, 9.096, 11.205], [8.484, 0.355, 18.233], [4.212, 3.768, 13.262], [0.97, 0.424, 14.851], [2.141, 6.045, 18.506], [10.238, 7.382, 20.279]]}, "structure_after_r2SCAN": {"cell_angstrom": [10.5, 10.5, 29.0], "elements": "O O Si O O O O O O O Si O O O Si Si O O Si Si O O Si Si O O Si O Si Si O Si Si Si Si Si O Si Si O Si O Si O O O O O Si O O O O O O Si O O O O O O O Si O O Si O O O O O O Hf Hf Hf O O O Hf O O O O O Hf O O O Hf Hf Hf O O O Hf O O O O O Hf O O O O O O O Hf O O O O Hf O Hf O O Hf Hf O O O Hf O O O O O Hf O Hf Hf Hf Hf O Hf O O O Hf O Hf O Sn Sn Sn O O O O O O O O O Sn Tm O Sn Sn Tm O O O O", "tags": "10100010110100101111011010000011100011111111101011110000100000100001011122112221211122111112122221211212212122121111121221112222222111121112222111111111111111111111111", "positions_angstrom": [[8.838, 9.249, 9.805], [10.096, 2.97, 5.943], [8.949, 0.229, 10.571], [10.276, 7.886, 8.066], [8.275, 9.634, 7.422], [0.673, 5.413, 7.184], [8.202, 4.186, 10.378], [6.567, 9.819, 5.278], [1.114, 6.332, 9.643], [2.912, 9.652, 11.352], [7.968, 6.648, 6.292], [0.804, 4.643, 15.539], [10.433, 0.871, 7.487], [6.603, 4.826, 8.284], [4.339, 9.295, 10.67], [10.237, 1.318, 5.932], [3.345, 9.678, 14.208], [9.326, 1.693, 9.961], [6.108, 1.234, 10.971], [1.521, 4.939, 10.402], [8.426, 7.992, 5.436], [7.948, 7.069, 11.972], [9.819, 5.584, 15.51], [3.906, 7.888, 7.842], [2.067, 5.274, 11.86], [9.047, 0.356, 5.308], [1.273, 0.52, 8.318], [5.052, 3.951, 6.462], [8.095, 9.594, 5.81], [8.754, 8.41, 8.374], [5.761, 5.19, 10.719], [7.05, 6.259, 16.276], [3.14, 2.683, 9.605], [2.573, 0.771, 5.778], [4.541, 2.48, 6.913], [5.128, 10.182, 5.943], [3.234, 1.769, 13.867], [2.794, 0.504, 14.882], [8.009, 10.386, 14.642], [5.509, 1.545, 12.432], [6.674, 4.193, 9.824], [3.062, 8.952, 18.892], [4.147, 2.382, 12.693], [2.647, 4.225, 9.472], [3.376, 0.664, 16.405], [2.347, 10.496, 7.214], [7.5, 0.444, 11.198], [4.578, 6.407, 7.693], [9.476, 3.315, 9.89], [0.27, 3.923, 10.613], [0.35, 7.741, 12.223], [6.293, 2.611, 10.102], [7.896, 7.128, 7.861], [5.435, 1.147, 6.625], [3.135, 2.264, 6.117], [9.962, 4.317, 6.905], [5.115, 0.16, 10.238], [4.354, 2.448, 8.519], [2.32, 7.533, 7.603], [6.473, 6.124, 5.934], [8.878, 5.3, 6.182], [1.109, 0.936, 5.097], [4.084, 8.418, 9.337], [0.96, 6.769, 8.078], [9.624, 3.639, 8.352], [4.681, 8.892, 6.828], [5.628, 5.337, 7.085], [1.886, 1.762, 9.144], [3.78, 10.468, 5.019], [6.291, 4.898, 15.784], [3.456, 2.425, 11.182], [0.958, 9.818, 9.324], [6.473, 5.774, 21.829], [7.728, 2.272, 23.411], [9.058, 3.86, 18.124], [6.582, 2.256, 19.632], [9.196, 5.777, 22.016], [6.474, 2.273, 21.828], [6.436, 0.524, 23.785], [4.105, 4.118, 18.417], [6.434, 7.529, 23.785], [5.256, 4.045, 20.188], [5.365, 7.579, 20.083], [2.753, 5.804, 14.406], [1.181, 4.025, 23.777], [10.313, 7.525, 22.304], [8.955, 4.425, 16.23], [8.446, 1.254, 13.798], [10.34, 5.637, 18.356], [2.042, 6.161, 16.379], [9.354, 7.595, 18.447], [7.73, 9.271, 23.411], [3.531, 4.493, 16.481], [3.949, 2.276, 22.025], [6.477, 9.27, 21.827], [10.311, 4.025, 22.303], [1.182, 0.524, 23.778], [10.591, 9.221, 18.131], [9.198, 9.274, 22.017], [7.774, 4.135, 19.73], [5.208, 8.395, 11.691], [5.06, 7.528, 22.315], [7.792, 6.153, 17.769], [8.878, 7.523, 23.834], [3.623, 4.025, 23.837], [8.047, 7.4, 20.045], [6.435, 4.027, 23.786], [2.398, 0.821, 19.332], [8.876, 4.025, 23.829], [2.473, 9.274, 23.41], [10.476, 3.983, 20.227], [1.181, 7.525, 23.778], [8.017, 9.03, 18.178], [3.401, 7.607, 16.272], [6.726, 5.852, 19.747], [5.23, 0.505, 20.13], [1.061, 2.261, 19.716], [1.224, 5.769, 21.821], [10.208, 10.562, 11.668], [2.474, 5.773, 23.409], [7.73, 5.775, 23.41], [10.023, 5.726, 13.798], [7.754, 2.341, 17.993], [8.292, 6.65, 15.205], [10.312, 0.526, 22.305], [3.946, 9.277, 22.025], [3.622, 0.526, 23.84], [3.947, 5.776, 22.023], [1.221, 2.273, 21.823], [8.878, 0.524, 23.832], [5.062, 0.526, 22.316], [10.519, 0.493, 20.2], [10.354, 1.133, 13.526], [4.406, 7.61, 18.048], [6.726, 9.305, 19.691], [5.063, 4.027, 22.314], [5.27, 5.747, 18.3], [4.051, 0.408, 18.286], [9.226, 9.391, 13.986], [1.223, 9.27, 21.823], [9.194, 2.274, 22.016], [2.475, 2.274, 23.409], [3.621, 7.525, 23.838], [1.214, 5.585, 19.728], [10.604, 6.908, 16.202], [1.289, 4.653, 13.552], [4.59, 4.968, 14.798], [6.064, 6.66, 11.945], [5.962, 7.448, 16.402], [0.506, 2.901, 13.155], [10.422, 2.355, 18.102], [2.401, 3.813, 19.409], [4.945, 2.3, 18.248], [7.727, 0.558, 19.824], [6.602, 9.705, 14.355], [8.449, 0.216, 16.116], [5.396, 9.42, 18.043], [9.194, 7.545, 13.398], [4.95, 8.512, 14.731], [5.351, 6.561, 13.746], [1.314, 9.451, 19.674], [1.077, 9.093, 11.114], [9.065, 0.471, 18.032], [4.543, 3.864, 13.189], [1.159, 0.548, 14.842], [2.653, 6.19, 18.392], [10.866, 7.53, 20.096]]}, "notes_on_the_results": {"known_limit": "Where our DFT code holds a lanthanide's 4f shell in the core, it uses pslibrary's PAW files with an added f projector. That projector was set by agreement with VASP, so a repeat in VASP isn't wholly independent. "}, "run_times": ["melt and quench of 2 cells with the learned potential PET-MAD, 64 runs (167 atoms): 2,134 to 5,450 s each on 4 vCPUs (AMD EPYC, Intel Xeon).", "r²SCAN relaxation in our DFT code, 127 runs (167 atoms): 148 to 1,973 s each on 16 vCPUs (AMD EPYC, Intel Xeon).", "HSE06 single point in our DFT code, 4 runs (167 atoms): 492 to 807 s each on 16 vCPUs (AMD EPYC)."]}